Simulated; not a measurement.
{"formula": "Cs2CeMg3Cl12", "space_group": "R-3m", "property": "relaxed structure and formation energy", "method": {"name": "r²SCAN+rVV10", "program": "dft", "known_error": "On compounds with a large volume per atom in our tests, it missed measured formation enthalpies by 0.06 eV per atom and volumes by 1.7% on average. Its competing phases and elements may have used any of our builds. Put on one zero, their energies agreed within 0.13 meV per atom in nine of ten, but about one magnetic run in fifty ended in another state."}, "notes": ["A learned potential took the relaxation's first steps, and DFT finished it. No distortion of lower symmetry was looked for, except any that an order of spins or orbitals brings, so the crystal may be unstable against one.", "The hull is built from a list of measured and predicted phases of these elements, in the same method. Most of those were relaxed by a learned potential and then loosely by DFT, which in a few left the potential's cell as it was.", "A label such as Cl1 counts that element's sites, in the structure's order.", "The formation energy is relative to bcc Cs, fcc Ce, hcp Mg and Cl₂ molecules.", "Our list of phases has no other structure of this formula, so none was compared."], "caution": "Some of these results are doubtful; see the notes after them.", "values": {"formation_energy_eV_per_atom": -2.23, "energy_above_hull_meV_per_atom": 101, "cohesive_energy_eV_per_atom": 3.74, "band_gap_eV": 0.96, "gap_is_direct": true, "least_direct_gap_eV": 0.96, "density_g_per_cm3": 2.64, "volume_Å3_per_atom": 31.59, "magnetic_order": "none", "dimensions_of_bonding": 3, "is_polar": false, "nearest_neighbours_Å": {"Mg–Cl": 2.43, "Ce–Cl": 2.63, "Cs–Cl": 3.61}, "neighbours": {"Cs": "6 Cl (3 at 3.61 and 3 at 4.05 Å) [3 more Cl at 4.44 Å]", "Ce": "6 Cl at 2.63 Å [CeCl₆ octahedron, angles 86 to 94°]", "Mg": "6 Cl (4 at 2.43 and 2 at 2.61 Å) [MgCl₆ octahedron, angles 84 to 96°]", "Cl1": "2 Mg at 2.43 Å (138° apart) and 2 Cs at 3.61 and 4.05 Å", "Cl2": "1 Mg at 2.61 Å and 1 Ce at 2.63 Å"}, "lowest_mixture_of_other_formulas": [{"formula": "MgCl2", "space_group": "R-3m", "share_of_atoms": 0.5, "formation_energy_eV_per_atom": -2.229, "structure_is_from": "the Materials Project"}, {"formula": "Cs2CeCl6", "space_group": "P-3m1", "share_of_atoms": 0.5, "formation_energy_eV_per_atom": -2.432, "structure_is_from": "the Materials Project"}], "energy_above_that_mixture_meV_per_atom": 101}, "structure": {"cell": {"a": 9.079, "c": 23.893}, "sites": [["Cs", "6c", 0, 0, 0.4105], ["Ce", "3a", 0, 0, 0], ["Mg", "9d", 0.5, 0, 0.5], ["Cl", "18h", 0.1326, 0.8674, 0.1833], ["Cl", "18h", 0.1411, 0.8589, 0.9412]], "relaxed_in": "r²SCAN+rVV10", "before_relaxation": {"source": "a calculated one from the Alexandria database", "space_group": "R-3m", "cell": {"a": 9.19, "c": 24.529}, "sites": [["Cs", "6c", 0, 0, 0.4093], ["Ce", "3a", 0, 0, 0], ["Mg", "9d", 0.5, 0, 0.5], ["Cl", "18h", 0.1323, 0.8677, 0.1844], ["Cl", "18h", 0.1383, 0.8617, 0.9407]]}}, "notes_on_the_results": {"notes": ["Through its 6 Cl, Ce shares corners with 6 Mg. Through its 6 Cl, Mg shares corners with 2 Ce and 4 Mg (Mg–Cl–Mg 138°). That count leaves out Cs.", "No moments survive from a start with parallel spins.", "The band gap is direct, at a point near k = (0.33, 0.33, 0). The conduction bands are as low at Γ, to within 0.01 eV. Here k is in the reciprocal axes of the conventional cell.", "At its size, the gap in r²SCAN+rVV10 is typically 20 to 40% too narrow, by our tests, and can be under half the real one."]}, "run_times": {"relaxation_and_ground_state": ["The learned potential PET-MAD, first guess at the structure, which DFT may not use (18 atoms): 13 s on 4 vCPUs (AMD EPYC).", "r²SCAN+rVV10 single point, 2 runs (18 atoms): 12 s (4×4×4 k-mesh) and 29 s (16 k-points, spin-polarised) on 4 vCPUs.", "r²SCAN+rVV10 relaxation (18 atoms, 50 k-points, 4 steps): 11 s on 16 vCPUs (Intel Xeon).", "r²SCAN+rVV10 single point with band energies, 2 runs (18 atoms, 50 k-points): 14 s (bands at 33 k-points) and 15 s (bands at 12 k-points) on 16 vCPUs (Intel Xeon).", "Together these used 14 vCPU-minutes."]}}